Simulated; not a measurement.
{"formula": "(NH4)2Zn5(HPO3)6·4H2O", "space_group": "P-1", "property": "orbital make-up of the electronic states", "method": {"name": "r²SCAN+rVV10, with Löwdin's projections of the states", "program": "our DFT code", "known_error": "In our tests on 61 crystals, our DFT code and VASP agreed within 0.05 eV on a centre and 1 point on a share nine times in ten, but another choice of orbitals often changes a share by 10 to 60% of itself, and typically moves a centre by 0.1 eV, or by 0.3 for an early metal's d and 0.7 for a metal's p."}, "notes": ["Our DFT code projects the states on free atoms' orbitals, made orthogonal by Löwdin's method, and our own script averages over energy, so counts and shares are approximate.", "A shell's centre is the mean energy of the middle 80% of its filled states, over all its element's atoms, and its marks are the means around their 10% and 90% points. Its count includes its share of the bonds, so a formally empty shell has one too.", "What a shell has below the lowest energy that is counted, as in the 2s bands of N, O and F, is left out, so its count can be short.", "In our tests against measurement (in arXiv:1505.05245 and arXiv:2007.11150), r²SCAN put the d states of Zn and Cd 1.6 to 3.2 eV too high.", "Energies are from the valence-band top, and states are counted down to −12 eV, or −17 for Zn 3d. A shell may have gaps between its marks, so its centre is a mean and needn't be a level. Weight in a distant band can pull a mark far out, and the centre too.", "The shares of the highest filled and the lowest empty state are means over any states that are degenerate with them. Those within 0.3 eV can differ, since a flatter band nearby can outweigh that state.", "The remaining notes are on the crystal's structure and ground state.", "The gap in r²SCAN+rVV10 is typically 20 to 30% too narrow, by our tests."], "caution": "Some of these results are doubtful; see the notes after them.", "values": {"filled_shells": {"N 2p": {"electrons_per_atom": 4.2, "centre_eV": -6.78, "lower_mark_eV": -7.2, "upper_mark_eV": -4.4}, "H 1s": {"electrons_per_atom": 0.6, "centre_eV": -5.44, "lower_mark_eV": -7.9, "upper_mark_eV": -0.9}, "Zn 3d": {"electrons_per_atom": 9.9, "centre_eV": -3.63, "lower_mark_eV": -5.3, "upper_mark_eV": -1.4}, "P 3p": {"electrons_per_atom": 1.5, "centre_eV": -5.1, "lower_mark_eV": -7.2, "upper_mark_eV": -2.4}, "O 2p": {"electrons_per_atom": 5.1, "centre_eV": -2.8, "lower_mark_eV": -6.5, "upper_mark_eV": -0.5}}, "shares_within_0.3_eV_of_the_valence_band_top_percent": {"O 2p": 83, "Zn 3d": 13, "H 1s": 2, "the rest": 2}, "shares_within_0.3_eV_of_the_conduction_band_bottom_percent": {"H 1s": 16, "O 2p": 10, "P 3p": 7, "the rest": 67}, "shares_of_the_highest_filled_state_percent": {"O 2p": 87, "Zn 3d": 11, "the rest": 1}, "shares_of_the_lowest_empty_state_percent": {"H 1s": 17, "O 2p": 9, "P 3p": 5, "the rest": 69}}, "structure": {"cell": {"a": 7.159, "b": 9.654, "c": 10.064, "alpha": 63.96, "beta": 85.22, "gamma": 70.63}, "sites": [["N", "2i", 0.2607, 0.9716, 0.6485], ["H", "2i", 0.061, 0.2356, 0.7685], ["H", "2i", 0.1878, 0.7318, -0.0342], ["H", "2i", 0.1599, 0.9587, 0.728], ["H", "2i", 0.2451, 0.6982, 0.1238], ["H", "2i", 0.2235, 0.0943, 0.5762], ["H", "2i", 0.1997, 0.2085, 0.8915], ["H", "2i", 0.2512, 0.9096, 0.589], ["H", "2i", 0.4327, 0.8255, 0.2678], ["H", "2i", 0.4029, 0.9337, 0.6937], ["H", "2i", 0.4508, 0.477, 0.9084], ["H", "2i", 0.4457, 0.3396, 0.4384], ["Zn", "1a", 0, 0, 0], ["Zn", "2i", 0.1536, 0.6392, 0.5224], ["Zn", "2i", 0.1607, 0.2922, 0.1615], ["P", "2i", 0.2683, 0.9349, 0.2968], ["P", "2i", 0.256, 0.4163, 0.3651], ["P", "2i", 0.2733, 0.4901, 0.8487], ["O", "2i", 0.0993, 1.0014, 0.1808], ["O", "2i", 0.1264, 0.656, 0.8319], ["O", "2i", 0.1325, 0.3109, 0.462], ["O", "2i", 0.1811, 0.591, 0.3517], ["O", "2i", 0.1588, 0.1484, 0.8479], ["O", "2i", 0.2111, 0.8417, 0.4541], ["O", "2i", 0.2272, 0.7803, 0.0215], ["O", "2i", 0.209, 0.3453, 0.9554], ["O", "2i", 0.2717, 0.4241, 0.2105], ["O", "2i", 0.3137, 0.482, 0.7005], ["O", "2i", 0.3336, 0.0732, 0.292]], "relaxed_in": "r²SCAN+rVV10", "starting_structure": "a measured one from the Crystallography Open Database"}, "ground_state": {"method": "r²SCAN+rVV10", "program": "our DFT code", "energy_above_hull_meV_per_atom": 14, "magnetic_order": "none"}, "notes_on_the_results": {"notes": ["The rest of the states lies in shells that aren't named, such as most elements' outer s, or in no orbital, as between the atoms. At the conduction-band bottom it is so large that the named shells are a poor description. Most metals' empty p shells aren't projected on, so their neighbours' counts and shares take in part of that weight."]}, "run_times": {"this_property": ["Our DFT code, r²SCAN+rVV10 single point with density of states (57 atoms, 36 k-points, 378-point k-mesh for the density of states): 2.8 min on 16 vCPUs (AMD EPYC)."]}}